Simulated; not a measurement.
{"formula": "CuAlOSe", "space_group": "P4/nmm", "property": "electric field gradients and quadrupole couplings", "method": {"name": "r²SCAN", "program": "dft", "known_error": "In our tests on 74 crystals, 83 quadrupole couplings of various elements lay typically 10% from the measured ones, and within 25% four times in five, though small ones can be far off."}, "notes": ["The gradients are for atoms at rest. Vzz is the tensor's principal value of largest size. A coupling is the size of eQVzz/h, for the isotope's tabulated quadrupole moment Q (Stone, IAEA, INDC(NDS)-0833, 2021).", "The remaining notes are on the crystal's structure and ground state.", "r²SCAN puts Cu's and Ag's filled d levels too high, so such a compound's gap is typically 0.6 to 1.1 eV too narrow, and can close."], "caution": "Some of these results are doubtful; see the notes after them.", "values": {"sites": {"Cu": {"Vzz_1e21_V_per_m2": -0.03}, "Al": {"Vzz_1e21_V_per_m2": 2.76, "asymmetry": 0.0, "isotope": "27Al", "quadrupole_coupling_size_MHz": 9.8, "highest_NQR_line_MHz": 2.94}, "O": {"Vzz_1e21_V_per_m2": -0.97, "asymmetry": 0.0, "isotope": "17O", "quadrupole_coupling_size_MHz": 0.598, "highest_NQR_line_MHz": 0.179}, "Se": {"Vzz_1e21_V_per_m2": 12.8, "asymmetry": 0.0}}}, "structure": {"origin_choice": 2, "cell": {"a": 3.521, "c": 8.746}, "sites": [["Cu", "2a", 0.75, 0.25, 0], ["Al", "2c", 0.25, 0.25, 0.4087], ["O", "2b", 0.75, 0.25, 0.5], ["Se", "2c", 0.25, 0.25, 0.7985]], "relaxed_in": "r²SCAN", "starting_structure": "a calculated one from the Open Quantum Materials Database"}, "ground_state": {"method": "r²SCAN", "program": "dft", "energy_above_hull_meV_per_atom": 447, "magnetic_order": "none"}, "notes_on_the_results": {"notes": ["By Löwdin's projections, Cu's d orbitals hold 9.81 electrons, and dxy + dx²−y² − (dxz + dyz)/2 − dz² is +0.02, with z along the axis of Vzz. These counts move charge from anions to cations, so they compare only between sites with like neighbours, and to about 0.03 electron. A positive imbalance makes Vzz more positive, but uneven p orbitals, which aren't counted, often outweigh it.", "At Al, O and Se, a coarser mesh of k-points may change the gradient by up to a quarter, or by 0.04 × 10²¹ V/m² where it is small.", "At Cu the asymmetry comes out as 0.00, with Vzz along c, and 63Cu's coupling and highest NQR line as 0.144 and 0.072 MHz. Only Vzz is given as a value, and it shows only that the gradient is near zero, since in a metal so small a one may be mostly the k-mesh's noise."]}, "run_times": {"this_property": ["r²SCAN single point with electric field gradients (8 atoms, 3,888 k-points): 14 s on 16 vCPUs (AMD EPYC).", "r²SCAN single point with electric field gradients (8 atoms, 1,620 k-points): 21 s on 4 vCPUs (AMD EPYC).", "r²SCAN single point (8 atoms, 784 k-points): 13 s on 4 vCPUs (AMD EPYC).", "Together these used 6.0 vCPU-minutes."]}}